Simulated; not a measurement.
{"layers_of": "P", "formula": "P", "series": "Only the coverage changes.", "face": "NiSi(010)", "about": "Part of a network of reactions for the thermal atomic layer deposition of NiSi on itself. The slab was cut from the crystal at rev-vdW-DF2's lattice (a = 5.156, b = 3.364, c = 5.600 Å), and is 6.7 Å thick, with its lowest 40% of atoms held and Ni and Si outermost. In rev-vdW-DF2 its surface energy is 16% above that of the lowest face that was tried, (111), at chemical potentials midway between those of the film's equilibria with its two neighbouring solids. In rev-vdW-DF2's tests of this slab with Cl, CO and an adatom, a finer k-mesh than the energies' moved an energy of adsorption by up to 0.01 eV (0.9%), a wider cell (where the site was the same) by 0.05 eV (3.9%), and more held layers by 0.03 eV (2.3%), where the percentages are of those energies' mean size. Large adsorbates in the wide cell also shift the top atoms sideways, by up to 0.5 Å, which those tests don't cover. ", "method": "Plane-wave PAW DFT in our DFT code. rev-vdW-DF2 made the structures and vibrations, from starts that learned potentials proposed, and r²SCAN+rVV10, optB88-vdW and RPBE are single points on those structures. optB88-vdW is close kin to rev-vdW-DF2, so their agreement shows little. RPBE has no dispersion, so it binds large fragments too weakly, to the slab and to each other. A star marks what is adsorbed. Energies are electronic, with no zero-point energy unless they say so. PET-MAD ran with D3 dispersion. The slab is Ni40Si40, with its lowest 32 atoms held, in a cell of 1.16 nm² by 22.5 Å, with a dipole correction. Its k-mesh is 2×2 shifted for structures and 3×3 shifted for energies, which are extrapolated from a Gaussian smearing of 0.2 eV. Each energy had a search for lower electronic states. rev-vdW-DF2's also tested for a magnet, and the other methods have spin only where it found one. Each layer is the lowest that was found with every copy whole and touching the slab, and with no atom of the slab over about 1.8 Å from its site. It has to repeat with the cell, so an order that doesn't fit is missed. Copies may not come within bonding distance, of about 1.25 single bonds, except by metal, Si or B atoms, or as bare P. Nothing here tests a layer against breaking up, or against a compound of the film.", "known_errors": ["Against 9 binding energies of H, O and small molecules on Ru, Rh and Ir, derived from measurements, the mean absolute error was 0.33 eV (29% of the mean size) in rev-vdW-DF2, 0.49 (43%) in r²SCAN+rVV10, 0.33 (29%) in optB88-vdW and 0.29 (25%) in RPBE. In rev-vdW-DF2, all of them were too strong. RPBE's error is mostly that of NH₃ and two alkanes, which it binds too weakly or not at all. In rev-vdW-DF2, 7 differences between them of over 0.2 eV (0.61 on average) were 25% off, and 100% had the right sign. So rev-vdW-DF2 missed our pass mark (0.2 eV and 25%, with differences under 50% off and 85% right in sign). Trends between faces are barely tested. No measured case had a halogen, a precursor or a large ligand, or was on Mo or a compound.", "Against the 7 densest layers seen in vacuum on Ru and Rh, the mean absolute error was 0.10 of a layer (17% of the mean size) in rev-vdW-DF2, 0.14 (23%) in r²SCAN+rVV10, 0.10 (17%) in optB88-vdW and 0.08 (14%) in RPBE. Ours end where one more molecule binds by under 30 kT, partly at assumed temperatures, and Cl's and Br's were 56% and 31% too dense in rev-vdW-DF2, though slow sticking may limit the measured ones. Against 2 measured falls of binding with coverage on Ru, the mean absolute error was 0.18 eV (41% of the mean size) in rev-vdW-DF2, 0.15 (34%) in r²SCAN+rVV10, 0.18 (40%) in optB88-vdW and 0.07 (16%) in RPBE. So rev-vdW-DF2 met our pass mark (20% in the layers, and 0.2 eV and 50% in the falls). No measured case was of a large ligand, or on Mo or a compound.", "For 42 random fragments and faces, a search twice as long from another seed differed by 0.010 eV a copy on average over 216 counts (4% of their mean change with coverage), and 0.24 at worst, where no atom of the slab had moved by over 0.8 Å. Where one had, it was 0.037 eV a copy on average over 69 counts (11% of their mean change with coverage), and 0.23 at worst.", "In 54 random cases with no spin in the narrower cells, VASP's r²SCAN+rVV10 gave the changes in a copy's mean energy with coverage within 0.011 eV of this program's on average (2.4% of their mean size), and 0.05 eV at worst."], "search": "At each count the learned potential PET-MAD began 64 to 112 relaxations, of ordered and random arrangements and of changes to the lowest. Another learned potential also ranked the lowest, with short anneals. DFT relaxed up to 4 of each count, and a lower one may exist.", "reaction": "PH3(g) → P* + 1.5 H2(g)", "how_to_read": "A further copy's energy is the mean for those added since the row before. Structures have z from the clean slab's highest atom. Only the last listed copy vibrates, with everything else still, and it needn't be a typical one.", "clean_face_in_rev-vdW-DF2": {"sides_Å": [[11.2, 0.0], [-5.6, 10.31]], "repeats_of_its_smallest_cell": 4, "work_function_eV": 5.01, "highest_atoms_Å": "Si 0.46 4.22 -1.63; Si 6.07 4.22 -1.63; Si 0.46 9.38 -1.63; Si 6.07 9.37 -1.63; Si 2.33 1.64 -1.63; Si 7.93 1.64 -1.63; Si 2.33 6.80 -1.62; Si -3.27 6.80 -1.63; Ni 4.52 2.54 -1.64; Ni -1.08 2.54 -1.64; Ni 4.52 7.70 -1.64; Ni -1.08 7.70 -1.64; Ni 3.88 5.13 -1.64; Ni -1.72 5.12 -1.64; Ni 3.88 10.28 -1.64; Ni -1.72 10.28 -1.65; Si 5.20 0.91 -0.01; Si -0.39 0.91 -0.01; Si 5.21 6.07 -0.01; Si -0.39 6.07 -0.01; Si 3.19 3.49 0.00; Si 8.79 3.49 0.00; Si 3.19 8.65 0.00; Si -2.41 8.65 0.00; Ni 1.06 2.65 -0.09; Ni 6.66 2.65 -0.09; Ni 1.06 7.81 -0.09; Ni 6.66 7.81 -0.09; Ni 1.74 0.07 -0.09; Ni 7.34 0.07 -0.09; Ni 1.74 5.23 -0.09; Ni 7.34 5.23 -0.09"}, "layers": [{"copies": 1, "per_nm²": 0.9, "each_further_copy_eV": {"rev-vdW-DF2": -1.43, "r²SCAN+rVV10": -1.58, "optB88-vdW": -1.38, "RPBE": -1.07, "range": "0.51 eV, 37% of their mean size (0.20 eV without RPBE)", "signs": "agree"}, "in_rev-vdW-DF2": {"copies_by_their_bonds": {"P to 1 Ni and 2 Si": 1}, "bonds_to_the_slab_Å": {"P–Ni": "2.27", "P–Si": "2.22 to 2.28"}, "mean_bader_charge_e": -0.88, "work_function_eV": 5.05, "largest_move_of_a_slab_atom_Å": 0.14, "the_last_copy's_wavenumbers_cm-1": "200 272 321", "structure_Å": "P -2.05 10.36 1.30"}}, {"copies": 4, "per_nm²": 3.5, "each_further_copy_eV": {"rev-vdW-DF2": -1.43, "r²SCAN+rVV10": -1.57, "optB88-vdW": -1.38, "RPBE": -1.07, "range": "0.50 eV, 37% of their mean size (0.19 eV without RPBE)", "signs": "agree"}, "mean_of_all_copies_eV": {"rev-vdW-DF2": -1.43, "r²SCAN+rVV10": -1.57, "optB88-vdW": -1.38, "RPBE": -1.07}, "in_rev-vdW-DF2": {"copies_by_their_bonds": {"P to 1 Ni and 2 Si": 4}, "bonds_to_the_slab_Å": {"P–Ni": "2.28", "P–Si": "2.21 to 2.28"}, "to_the_nearest_other_copy_Å": "5.16", "mean_bader_charge_e": -0.88, "work_function_eV": 5.11, "largest_move_of_a_slab_atom_Å": 0.14, "the_last_copy's_wavenumbers_cm-1": "194 272 318", "structure_Å": "P -0.78 7.80 1.30; P 4.81 7.80 1.30; P -0.79 2.65 1.30; P 4.82 2.65 1.30"}}, {"copies": 6, "per_nm²": 5.2, "each_further_copy_eV": {"rev-vdW-DF2": -0.76, "r²SCAN+rVV10": -0.71, "optB88-vdW": -0.69, "RPBE": -0.4, "range": "0.36 eV, 56% of their mean size (0.07 eV without RPBE)", "signs": "agree"}, "mean_of_all_copies_eV": {"rev-vdW-DF2": -1.21, "r²SCAN+rVV10": -1.29, "optB88-vdW": -1.15, "RPBE": -0.85}, "in_rev-vdW-DF2": {"copies_by_their_bonds": {"P to 1 Ni and 2 Si": 4, "P to 1 Ni and 1 Si": 1, "P to 2 Ni and 1 Si": 1}, "bonds_to_the_slab_Å": {"P–Ni": "2.26 to 2.44", "P–Si": "2.21 to 2.45"}, "to_the_nearest_other_copy_Å": "2.23 to 5.07", "contacts_of_bonding_length_between_copies": {"P–P": 2}, "mean_bader_charge_e": -0.64, "work_function_eV": 5.13, "largest_move_of_a_slab_atom_Å": 0.34, "the_last_copy_is_bonded": "P to 1 Ni and 2 Si", "the_last_copy's_wavenumbers_cm-1": "197 276 322", "structure_Å": "P 4.67 7.81 1.43; P -0.79 2.68 1.32; P -2.01 5.82 1.58; P -5.10 9.51 1.65; P -0.96 7.87 1.40; P 4.81 2.62 1.33"}}, {"copies": 8, "per_nm²": 6.9, "each_further_copy_eV": {"rev-vdW-DF2": -0.57, "r²SCAN+rVV10": -0.42, "optB88-vdW": -0.51, "RPBE": -0.15, "range": "0.42 eV, 102% of their mean size (0.15 eV without RPBE)", "signs": "agree"}, "mean_of_all_copies_eV": {"rev-vdW-DF2": -1.05, "r²SCAN+rVV10": -1.07, "optB88-vdW": -0.99, "RPBE": -0.67}, "in_rev-vdW-DF2": {"copies_by_their_bonds": {"P to 1 Ni and 2 Si": 3, "P to 2 Ni and 1 Si": 2, "P to 2 Ni and 2 Si": 2, "P to 2 Si": 1}, "bonds_to_the_slab_Å": {"P–Ni": "2.24 to 2.60", "P–Si": "2.23 to 2.65"}, "to_the_nearest_other_copy_Å": "2.18 to 3.88", "contacts_of_bonding_length_between_copies": {"P–P": 2}, "mean_bader_charge_e": -0.54, "work_function_eV": 5.31, "largest_move_of_a_slab_atom_Å": 0.49, "the_last_copy_is_bonded": "P to 2 Si", "the_last_copy's_wavenumbers_cm-1": "191 264 299", "structure_Å": "P -0.79 7.86 1.38; P 4.72 8.06 1.53; P 3.30 1.24 1.40; P 6.20 4.13 1.57; P 0.03 4.07 1.40; P 8.50 1.65 1.32; P -5.30 9.88 1.64; P 4.05 4.87 1.58"}}, {"copies": 12, "per_nm²": 10.4, "each_further_copy_eV": {"rev-vdW-DF2": -0.34, "r²SCAN+rVV10": -0.29, "optB88-vdW": -0.3, "RPBE": 0.13, "range": "0.47 eV, 177% of their mean size (0.05 eV without RPBE)", "signs": "differ, but only by RPBE's"}, "mean_of_all_copies_eV": {"rev-vdW-DF2": -0.81, "r²SCAN+rVV10": -0.81, "optB88-vdW": -0.76, "RPBE": -0.4}, "in_rev-vdW-DF2": {"copies_by_their_bonds": {"P to 1 Ni and 2 Si": 4, "P to 2 Ni": 3, "P to 1 Si": 2, "P to 1 Ni": 1, "P to 2 Ni and 1 Si": 1, "P to 2 Si": 1}, "bonds_to_the_slab_Å": {"P–Ni": "2.17 to 2.44", "P–Si": "2.27 to 2.83"}, "to_the_nearest_other_copy_Å": "2.21 to 2.30", "contacts_of_bonding_length_between_copies": {"P–P": 9}, "mean_bader_charge_e": -0.31, "work_function_eV": 5.14, "largest_move_of_a_slab_atom_Å": 0.53, "the_last_copy_is_bonded": "P to 2 Ni", "the_last_copy's_wavenumbers_cm-1": "145 236 313", "structure_Å": "P -0.65 3.17 1.40; P 4.88 7.98 1.58; P 6.06 2.74 2.28; P -4.34 9.00 1.85; P -1.40 6.41 2.12; P -0.66 8.38 1.40; P 4.13 1.53 1.91; P 3.62 5.12 1.43; P 1.93 11.49 1.74; P 9.72 1.30 2.26; P 7.59 6.59 1.88; P 1.88 6.46 1.76"}}, {"copies": 16, "per_nm²": 13.9, "each_further_copy_eV": {"rev-vdW-DF2": -0.25, "r²SCAN+rVV10": -0.16, "optB88-vdW": -0.18, "RPBE": 0.22, "range": "0.47 eV, 232% of their mean size (0.09 eV without RPBE)", "signs": "differ, but only by RPBE's"}, "mean_of_all_copies_eV": {"rev-vdW-DF2": -0.67, "r²SCAN+rVV10": -0.65, "optB88-vdW": -0.61, "RPBE": -0.25}, "in_rev-vdW-DF2": {"copies_by_their_bonds": {"P to 1 Si": 5, "P to 1 Ni": 3, "P to 2 Ni": 3, "P to 1 Ni and 2 Si": 3, "P to 1 Ni and 1 Si": 1, "P to 2 Ni and 1 Si": 1}, "bonds_to_the_slab_Å": {"P–Ni": "2.24 to 2.74", "P–Si": "2.24 to 2.83"}, "to_the_nearest_other_copy_Å": "2.15 to 2.28", "contacts_of_bonding_length_between_copies": {"P–P": 16}, "mean_bader_charge_e": -0.23, "work_function_eV": 5.02, "largest_move_of_a_slab_atom_Å": 0.26, "the_last_copy_is_bonded": "P to 1 Ni and 2 Si", "the_last_copy's_wavenumbers_cm-1": "320 324 375", "structure_Å": "P -0.86 10.27 2.39; P -3.10 10.19 2.37; P -3.44 6.61 1.91; P 2.58 10.09 2.32; P 1.26 4.56 2.12; P 2.26 1.94 1.74; P 2.11 6.54 1.81; P 4.33 2.79 1.55; P 7.43 1.77 2.05; P 4.92 8.37 1.33; P 7.16 4.54 2.23; P 4.31 6.38 2.15; P 10.38 0.12 2.25; P 9.12 3.28 2.28; P -1.25 6.33 2.18; P -0.67 8.31 1.37"}}, {"copies": 17, "per_nm²": 14.7, "each_further_copy_eV": {"rev-vdW-DF2": 0.19, "r²SCAN+rVV10": 0.32, "optB88-vdW": 0.36, "RPBE": 0.67, "range": "0.48 eV, 125% of their mean size (0.17 eV without RPBE)", "signs": "agree"}, "mean_of_all_copies_eV": {"rev-vdW-DF2": -0.62, "r²SCAN+rVV10": -0.59, "optB88-vdW": -0.56, "RPBE": -0.19}, "in_rev-vdW-DF2": {"copies_by_their_bonds": {"P to 1 Si": 6, "P to 2 Ni and 1 Si": 3, "P to 1 Ni": 3, "P to 2 Ni": 2, "P to 1 Ni and 2 Si": 2, "P to 1 Ni and 1 Si": 1}, "bonds_to_the_slab_Å": {"P–Ni": "2.23 to 2.48", "P–Si": "2.23 to 2.86"}, "to_the_nearest_other_copy_Å": "2.14 to 2.25", "contacts_of_bonding_length_between_copies": {"P–P": 19}, "mean_bader_charge_e": -0.23, "work_function_eV": 4.93, "largest_move_of_a_slab_atom_Å": 0.36, "the_last_copy_is_bonded": "P to 1 Ni and 2 Si", "the_last_copy's_wavenumbers_cm-1": "317 348 388", "structure_Å": "P -1.01 10.59 2.14; P -3.16 10.06 2.21; P 1.96 6.98 1.88; P -3.71 6.92 1.83; P 1.88 9.73 2.38; P 0.26 4.19 1.43; P 1.43 1.66 1.98; P 2.14 4.90 2.43; P 4.66 3.06 1.56; P 7.44 1.58 2.02; P 3.75 8.31 2.18; P 7.07 4.91 2.41; P 4.89 5.19 2.08; P 10.52 0.84 2.21; P 9.35 2.71 2.27; P -1.54 6.75 2.29; P -0.83 8.52 1.25"}}, {"copies": 18, "per_nm²": 15.6, "each_further_copy_eV": {"rev-vdW-DF2": 0.47, "r²SCAN+rVV10": 0.51, "optB88-vdW": 0.55, "RPBE": 0.97, "range": "0.50 eV, 80% of their mean size (0.08 eV without RPBE)", "signs": "agree"}, "mean_of_all_copies_eV": {"rev-vdW-DF2": -0.56, "r²SCAN+rVV10": -0.53, "optB88-vdW": -0.49, "RPBE": -0.13}, "in_rev-vdW-DF2": {"copies_by_their_bonds": {"P to 1 Si": 6, "P to 1 Ni": 5, "P to 2 Ni": 3, "P to 1 Ni and 2 Si": 2, "P to 1 Ni and 1 Si": 1, "P to 2 Ni and 1 Si": 1}, "bonds_to_the_slab_Å": {"P–Ni": "2.21 to 2.79", "P–Si": "2.23 to 2.77"}, "to_the_nearest_other_copy_Å": "2.17 to 2.26", "contacts_of_bonding_length_between_copies": {"P–P": 23}, "mean_bader_charge_e": -0.21, "work_function_eV": 4.92, "largest_move_of_a_slab_atom_Å": 0.35, "the_last_copy_is_bonded": "P to 1 Si", "the_last_copy's_wavenumbers_cm-1": "189 303 329", "structure_Å": "P 6.07 7.72 2.39; P -0.78 8.34 1.35; P -3.06 10.04 2.37; P -3.43 6.47 1.69; P 4.81 5.83 2.21; P 3.46 8.30 2.24; P -0.82 10.24 2.41; P 10.10 0.99 2.24; P 7.12 2.54 2.61; P 9.29 3.08 2.22; P 1.54 7.17 2.30; P 2.50 10.35 2.12; P 2.18 5.07 2.22; P 2.14 1.79 1.84; P 4.20 2.67 1.59; P 6.60 4.53 1.84; P 0.31 4.15 1.40; P -1.37 6.51 2.38"}}], "denser_layers": "With 19 copies PET-MAD's relaxations left no such layer: a copy rose out of contact with the slab (30 starts); one of the slab's atoms left its site (2 starts). DFT didn't try that count. So the last row is where the search ended, and a real layer may saturate before or after it.", "lower_structures": ["In rev-vdW-DF2, with 18 in the cell, a start in which a copy rose out of contact with the slab ended 0.44 eV a cell lower, so that layer is at best metastable."], "whether_the_methods_agree_on_further_copies": {"margin_eV": 0.05, "on_each_member's_sign": {"agree": 6, "disagree": 2}, "on_each_pair's_order": {"agree": 27, "disagree": 0, "too_close_to_tell": 1}}, "run_times": ["a search for a fragment's layers with the learned potential PET-MAD (100 atoms): 3,105 s on 16 vCPUs (Intel Xeon).", "anneals by molecular dynamics, and relaxations with a learned potential, and not DFT, 8 runs (81 to 98 atoms): 97 to 135 s each on one shared H100.", "relaxations with a learned potential, and not DFT, 8 runs (81 to 98 atoms): 1 to 3 s each on one shared H100.", "rev-vdW-DF2 relaxation of a slab in our DFT code, 32 runs (80 to 98 atoms): 37 to 355 s each on 16 vCPUs (AMD EPYC, Intel Xeon).", "rev-vdW-DF2 single point on a slab in our DFT code, with a search for lower electronic states, 10 runs (80 to 98 atoms): 25 to 728 s each on 16 vCPUs (AMD EPYC, Intel Xeon).", "r²SCAN+rVV10 single point on a slab in our DFT code, with a search for lower electronic states, 9 runs (80 to 98 atoms): 113 to 301 s each on 16 vCPUs (AMD EPYC, Intel Xeon).", "optB88-vdW single point on a slab in our DFT code, with a search for lower electronic states, 9 runs (80 to 98 atoms): 40 to 95 s each on 16 vCPUs (AMD EPYC, Intel Xeon).", "RPBE single point on a slab in our DFT code, with a search for lower electronic states, 9 runs (80 to 98 atoms): 28 to 121 s each on 16 vCPUs (AMD EPYC, Intel Xeon).", "rev-vdW-DF2 force constants of an adsorbate by finite differences in our DFT code, 8 runs (81 to 98 atoms): 115 to 258 s each on 16 vCPUs (AMD EPYC, Intel Xeon)."]}